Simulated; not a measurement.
{"formula": "InAlP2", "space_group": "I-42d", "property": "relaxed structure and ground state", "method": {"name": "SCAN", "program": "VASP 6.6.1", "in_general": "The crystal is relaxed with density functional theory in VASP, a plane-wave PAW code, using SCAN, a meta-GGA functional, with spin. DFT starts from a learned potential's guess (PET-MAD or PET-OMat) where that lies near the starting structure, and from the starting structure too where the guess goes far. A few collinear magnetic orders are tried wherever a moment survives, and the relaxation keeps the starting symmetry unless such an order lowers it. All this is at 0 K, for perfectly ordered crystals, without zero-point energy, spin–orbit coupling, a Hubbard U or long-range dispersion forces. VASP gives the energies, forces and stresses, and our own optimiser moves the atoms and the cell, with the stress corrected for the finite cutoff.", "caveats": ["The real crystal is zinc blende with In and Al at random. This is an ordered model of it, of the chalcopyrite type."]}, "structure": {"cell": {"a": 5.675, "c": 11.302}, "sites": [["In", "4a", 0, 0, 0], ["Al", "4b", 0, 0, 0.5], ["P", "8d", 0.2774, 0.25, 0.125]], "relaxed_in": "SCAN", "starting_structure": "a calculated one from the Alexandria database", "before_relaxation": {"space_group": "I-42d", "cell": {"a": 5.725, "c": 11.394}, "sites": [["In", "4a", 0, 0, 0], ["Al", "4b", 0, 0, 0.5], ["P", "8d", 0.2781, 0.25, 0.125]]}}, "values": {"volume_Å3_per_atom": 22.75, "density_g_per_cm3": 3.72, "formation_energy_eV_per_atom": -0.545, "band_gap_eV": 1.98, "least_direct_gap_eV": 1.98, "magnetic_order": "none"}, "notes_on_the_results": {"notes": ["Relaxed InAlP₂: space group I-42d, 8 atoms in the primitive cell, 22.75 Å³ per atom, 3.72 g/cm³", "Neighbours: In has 4 P at 2.55 Å [InP₄ tetrahedron]. Al has 4 P at 2.37 Å [AlP₄ tetrahedron]. P has 2 Al at 2.37 Å and 2 In at 2.55 Å.", "Formation energy: −0.545 eV per atom, from tetragonal In (space group I4/mmm), fcc Al (space group Fm-3m) and black P (space group Cmce; measured enthalpies usually start from red P or else from white P, which lies higher).", "Magnetism: no moments survive from a start with parallel spins.", "Band gap (SCAN): 1.98 eV, direct, at Γ."]}, "run_times": {"this_calculation": ["The learned potential PET-MAD, first guess at the structure, which DFT may not use (8 atoms): 18 s on 4 vCPUs (Intel Xeon).", "VASP, SCAN single point, 2 runs (8 atoms): 2.4 min (147 k-points) and 3.0 min (32 k-points, spin-polarised, light settings) on 4 vCPUs (AMD EPYC).", "The learned potential PET-OMat, finite-difference Hessian to precondition DFT's relaxation (8 atoms): 7 s on 4 vCPUs (AMD EPYC).", "VASP, SCAN relaxation (8 atoms, 32 k-points, 3 steps): 4.5 min on 4 vCPUs (AMD EPYC).", "VASP, SCAN single point with band energies (8 atoms, 75 k-points, bands at 49 k-points): 7.4 min on 4 vCPUs (AMD EPYC).", "Together these used 71 vCPU-minutes."]}}